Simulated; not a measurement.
{"formula": "NaB15", "space_group": "Imma", "property": "relaxed structure and ground state", "method": {"name": "MS2", "program": "VASP 6.6.1", "in_general": "The crystal is relaxed with density functional theory in VASP, a plane-wave PAW code, using MS2, a meta-GGA functional, with spin. DFT starts from a learned potential's guess (PET-MAD or PET-OMat) where that lies near the starting structure, and from the starting structure too where the guess goes far. A few collinear magnetic orders are tried wherever a moment survives, and the relaxation keeps the starting symmetry unless such an order lowers it. All this is at 0 K, for perfectly ordered crystals, without zero-point energy, spin–orbit coupling, a Hubbard U or long-range dispersion forces. VASP gives the energies, forces and stresses, and our own optimiser moves the atoms and the cell, with the stress corrected for the finite cutoff. In our tests, runs on one structure settled in states up to 0.17 eV per atom apart, and volumes were up to 8% too small."}, "structure": {"cell": {"a": 5.825, "b": 10.216, "c": 8.407}, "sites": [["Na", "4e", 0, 0.25, 0.1628], ["B", "4e", 0, 0.25, 0.7559], ["B", "8h", 0, 0.1033, 0.6505], ["B", "8h", 0, 0.1453, 0.8985], ["B", "8h", 0, 0.1649, 0.4509], ["B", "16j", 0.1603, 0.0466, 0.3338], ["B", "16j", 0.2469, 0.0818, 0.5351]], "relaxed_in": "MS2", "starting_structure": "a calculated one from the Materials Project", "before_relaxation": {"space_group": "Imma", "cell": {"a": 5.837, "b": 10.263, "c": 8.427}, "sites": [["Na", "4e", 0, 0.25, 0.1617], ["B", "4e", 0, 0.25, 0.7557], ["B", "8h", 0, 0.1026, 0.6514], ["B", "8h", 0, 0.1452, 0.8965], ["B", "8h", 0, 0.1648, 0.4522], ["B", "16j", 0.1605, 0.0471, 0.3343], ["B", "16j", 0.2473, 0.0815, 0.5357]]}}, "values": {"volume_Å3_per_atom": 7.82, "density_g_per_cm3": 2.46, "formation_energy_eV_per_atom": -0.072, "band_gap_eV": 0.15, "least_direct_gap_eV": 0.15, "magnetic_order": "none"}, "notes_on_the_results": {"notes": ["Relaxed NaB₁₅: space group Imma, 32 atoms in the primitive cell, 7.82 Å³ per atom, 2.46 g/cm³", "Neighbours: Na has 16 B at 2.47 to 2.87 Å [4 more B at 3.19 Å]. B1 has 4 B (2 at 1.61 and 2 at 1.74 Å). B2 has 7 B (6 at 1.74 to 1.80 and 1 at 2.13 Å). B3 has 5 B (3 at 1.61 to 1.71 and 2 at 2.13 to 2.14 Å) and 1 Na at 2.47 Å. B4 has 6 B at 1.74 to 1.82 Å and 1 Na at 2.57 Å. B5 has 6 B at 1.76 to 1.87 Å and 2 Na at 2.69 and 2.87 Å. B6 has 6 B at 1.71 to 1.81 Å and 1 Na at 2.81 Å. The shortest Na–Na distance is 3.26 Å.", "Formation energy: −0.072 eV per atom, from bcc Na (space group Im-3m) and α-rhombohedral B (space group R-3m).", "Magnetism: no moments survive from a start with parallel spins.", "Band gap (MS2): 0.15 eV, direct, at the zone-boundary point k = (0, 1, 0). Here k is in the reciprocal axes of the conventional cell."]}, "run_times": {"this_calculation": ["The learned potential PET-MAD, first guess at the structure, which DFT may not use (32 atoms): 14 s on 4 vCPUs (Intel Xeon).", "VASP, MS2 single point, 2 runs (32 atoms): 4.7 min (75 k-points) and 5.8 min (24 k-points, spin-polarised, light settings) on 4 vCPUs (AMD EPYC).", "The learned potential PET-OMat, finite-difference Hessian to precondition DFT's relaxation (32 atoms): 13 s on 4 vCPUs (AMD EPYC).", "VASP, MS2 relaxation (32 atoms, 45 k-points, 5 steps): 5.9 min on 16 vCPUs (AMD EPYC).", "VASP, MS2 single point with band energies (32 atoms, 75 k-points, bands at 127 k-points): 9.7 min on 16 vCPUs (AMD EPYC).", "Together these used 4.9 vCPU-hours."]}}